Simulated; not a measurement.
{"material": "amorphous Zr₀.₇Nb₀.₃O₁.₃₁N₀.₅₆ on 4H-SiC", "family": "amorphous insulators on GaN and silicon carbide", "design": {"channel": "4H-SiC", "host": "Zr", "guest": "Nb", "share": 0.3, "nitrogen": 0.3}, "what": "one periodic stack of amorphous Zr₀.₇Nb₀.₃O₁.₃₁N₀.₅₆ and 4H-SiC(0001), with two interfaces", "formula": "Nb10Zr24C120H24N22O52Si120", "method": "Quenched from the melt with the learned potential PET-MAD, and partly relaxed in r²SCAN with the channel's inner planes held. The barriers use this stack's line-up, HSE06 edges for the channel, and dielectric-dependent PBE0 edges for the vibrating glass. The channel is two mirrored halves, whose backs are capped with hydrogen and face each other across a gap.", "check_against_measurements": {"summary": "Barriers for holes were compared with 18 photoemission values from three groups, mostly of simple oxides on GaN. A change of insulator within one group's values was 0.63 eV off, against 1.03 eV for predicting no change, but among the metal oxides alone it was hardly better than predicting no change. Barriers for electrons failed the same check (1.6 eV off, no better than no change), and oxynitrides, the interface's own dipole and the other properties are unchecked.", "properties": {"barrier for holes": {"bar": "missed, with an error in a change of 0.63 eV, where 0.5 was allowed and predicting no change gives 1.03", "least_change_taken_as_resolved": "0.65 eV"}}, "failed": {"barrier for electrons": "an error in a change of 1.63 eV, against a bar of 0.50 and 1.60 for predicting no change"}}, "known_limit": "Against 12 measured cases on GaN and SiC, ten of this method's conduction edges were within about 0.8 eV, as often high as low. MgO's was about 3 eV too low, and that of an oxide of Al and Ti 1.5 eV too high. So a change in the barrier for electrons between insulators was no better than predicting none.", "caveats": ["By our own rule, a cell is partly crystallised if its cations' strongest Bragg peak is over half a perfect crystal's. Glassy ones have 0.15 to 0.4 of it, and some lie between.", "The hybrid's gaps of these glasses can miss those of real films by about 2 eV either way. Silica's is 9.9 eV against a measured 8.9 (Afanas'ev and Stesmans, 2000), and MgO's barriers on GaN are 2.3 eV for holes and 0.1 for electrons, against a measured 1.2 and 2.8 (Supardan and colleagues, 2019)."], "quench_ps": 13.8, "partly_crystallised": false, "strongest_bragg_peak_of_the_cations": 0.276, "barriers_ev": {"electrons": -0.961, "holes": 1.247}, "r2scan_gap_at_one_k_point_ev": 1.219, "largest_force_left_ev_angstrom": 0.277, "structure_from_learned_potential": {"lattice_angstrom": [[9.228, 5.328, 0.0], [-9.228, 5.328, 0.0], [0.0, 0.0, 43.888]], "sites_fractional": [["Si", 0.9992, 0.5067, 0.6255], ["Si", 0.1646, 0.8383, 0.6275], ["Si", 0.0034, 0.0067, 0.6239], ["Si", 0.1646, 0.3384, 0.6265], ["Si", 0.3322, 0.668, 0.625], ["Si", 0.3335, 0.1722, 0.6266], ["Si", 0.5035, 0.5069, 0.6249], ["Si", 0.6682, 0.84, 0.6247], ["Si", 0.4992, 0.0084, 0.6247], ["Si", 0.6655, 0.3441, 0.6255], ["Si", 0.8324, 0.6738, 0.6227], ["Si", 0.8324, 0.1788, 0.6254], ["C", 0.1677, 0.6728, 0.6115], ["C", 0.3311, 0.004, 0.6115], ["C", 0.169, 0.1739, 0.611], ["C", 0.3338, 0.503, 0.611], ["C", 0.4993, 0.8388, 0.6113], ["C", 0.4971, 0.3383, 0.6107], ["C", 0.6656, 0.6728, 0.6095], ["C", 0.8342, 0.0083, 0.611], ["C", 0.665, 0.1733, 0.6105], ["C", 0.8342, 0.5066, 0.6098], ["C", 0.0019, 0.839, 0.61], ["C", 0.0003, 0.3401, 0.6107], ["Si", 0.1667, 0.6679, 0.5678], ["Si", 0.3326, 0.0005, 0.5678], ["Si", 0.1676, 0.1684, 0.5677], ["Si", 0.3331, 0.5, 0.5676], ["Si", 0.4998, 0.8343, 0.5675], ["Si", 0.4991, 0.3339, 0.5676], ["Si", 0.6661, 0.6674, 0.5668], ["Si", 0.8334, 0.0016, 0.5675], ["Si", 0.6664, 0.1678, 0.5674], ["Si", 0.8335, 0.5007, 0.5672], ["Si", 0.001, 0.8342, 0.5671], ["Si", 1.0, 0.3343, 0.5676], ["C", 0.1667, 0.5, 0.5528], ["C", 0.3333, 0.8333, 0.5528], ["C", 0.1667, 1.0, 0.5528], ["C", 0.3333, 0.3333, 0.5528], ["C", 0.5, 0.6667, 0.5528], ["C", 0.5, 0.1667, 0.5528], ["C", 0.6667, 0.5, 0.5528], ["C", 0.8333, 0.8333, 0.5528], ["C", 0.6667, 1.0, 0.5528], ["C", 0.8333, 0.3333, 0.5528], ["C", 0.0, 0.6667, 0.5528], ["C", 0.0, 0.1667, 0.5528], ["Si", 0.1667, 0.5, 0.5097], ["Si", 0.3333, 0.8333, 0.5097], ["Si", 0.1667, 1.0, 0.5097], ["Si", 0.3333, 0.3333, 0.5097], ["Si", 0.5, 0.6667, 0.5097], ["Si", 0.5, 0.1667, 0.5097], ["Si", 0.6667, 0.5, 0.5097], ["Si", 0.8333, 0.8333, 0.5097], ["Si", 0.6667, 1.0, 0.5097], ["Si", 0.8333, 0.3333, 0.5097], ["Si", 0.0, 0.6667, 0.5097], ["Si", 0.0, 0.1667, 0.5097], ["C", 0.1667, 0.6667, 0.4953], ["C", 0.3333, 0.0, 0.4953], ["C", 0.1667, 0.1667, 0.4953], ["C", 0.3333, 0.5, 0.4953], ["C", 0.5, 0.8333, 0.4953], ["C", 0.5, 0.3333, 0.4953], ["C", 0.6667, 0.6667, 0.4953], ["C", 0.8333, 0.0, 0.4953], ["C", 0.6667, 0.1667, 0.4953], ["C", 0.8333, 0.5, 0.4953], ["C", 0.0, 0.8333, 0.4953], ["C", 0.0, 0.3333, 0.4953], ["Si", 0.1667, 0.6667, 0.4523], ["Si", 0.3333, 0.0, 0.4523], ["Si", 0.1667, 0.1667, 0.4523], ["Si", 0.3333, 0.5, 0.4523], ["Si", 0.5, 0.8333, 0.4523], ["Si", 0.5, 0.3333, 0.4523], ["Si", 0.6667, 0.6667, 0.4523], ["Si", 0.8333, 0.0, 0.4523], ["Si", 0.6667, 0.1667, 0.4523], ["Si", 0.8333, 0.5, 0.4523], ["Si", 0.0, 0.8333, 0.4523], ["Si", 0.0, 0.3333, 0.4523], ["C", 1.0, 0.5, 0.4381], ["C", 0.1667, 0.8333, 0.4381], ["C", 0.0, 0.0, 0.4381], ["C", 0.1667, 0.3333, 0.4381], ["C", 0.3333, 0.6667, 0.4381], ["C", 0.3333, 0.1667, 0.4381], ["C", 0.5, 0.5, 0.4381], ["C", 0.6667, 0.8333, 0.4381], ["C", 0.5, 1.0, 0.4381], ["C", 0.6667, 0.3333, 0.4381], ["C", 0.8333, 0.6667, 0.4381], ["C", 0.8333, 0.1667, 0.4381], ["Si", 1.0, 0.5, 0.3949], ["Si", 0.1667, 0.8333, 0.3949], ["Si", 0.0, 0.0, 0.3949], ["Si", 0.1667, 0.3333, 0.3949], ["Si", 0.3333, 0.6667, 0.3949], ["Si", 0.3333, 0.1667, 0.3949], ["Si", 0.5, 0.5, 0.3949], ["Si", 0.6667, 0.8333, 0.3949], ["Si", 0.5, 1.0, 0.3949], ["Si", 0.6667, 0.3333, 0.3949], ["Si", 0.8333, 0.6667, 0.3949], ["Si", 0.8333, 0.1667, 0.3949], ["C", 0.1667, 0.6667, 0.3806], ["C", 0.3333, 0.0, 0.3806], ["C", 0.1667, 0.1667, 0.3806], ["C", 0.3333, 0.5, 0.3806], ["C", 0.5, 0.8333, 0.3806], ["C", 0.5, 0.3333, 0.3806], ["C", 0.6667, 0.6667, 0.3806], ["C", 0.8333, 0.0, 0.3806], ["C", 0.6667, 0.1667, 0.3806], ["C", 0.8333, 0.5, 0.3806], ["C", 0.0, 0.8333, 0.3806], ["C", 0.0, 0.3333, 0.3806], ["H", 0.1667, 0.6667, 0.3562], ["H", 0.3333, 0.0, 0.3562], ["H", 0.1667, 0.1667, 0.3562], ["H", 0.3333, 0.5, 0.3562], ["H", 0.5, 0.8333, 0.3562], ["H", 0.5, 0.3333, 0.3562], ["H", 0.6667, 0.6667, 0.3562], ["H", 0.8333, 0.0, 0.3562], ["H", 0.6667, 0.1667, 0.3562], ["H", 0.8333, 0.5, 0.3562], ["H", 0.0, 0.8333, 0.3562], ["H", 0.0, 0.3333, 0.3562], ["Si", 0.0016, 0.5005, 0.9998], ["Si", 0.1708, 0.8328, 0.9998], ["Si", 0.0016, 0.9982, 0.0008], ["Si", 0.1692, 0.3322, 0.9999], ["Si", 0.3342, 0.665, 0.9998], ["Si", 0.3359, 0.1673, 0.0008], ["Si", 0.5025, 0.4998, 0.9996], ["Si", 0.6663, 0.8305, 0.0011], ["Si", 0.5029, 0.9971, 0.0005], ["Si", 0.6706, 0.3317, 0.9991], ["Si", 0.8325, 0.6628, 0.0], ["Si", 0.8367, 0.1653, 0.9994], ["C", 0.1686, 0.6659, 0.0143], ["C", 0.3363, 0.9995, 0.0144], ["C", 0.1683, 0.1665, 0.0147], ["C", 0.3342, 0.499, 0.0139], ["C", 0.4994, 0.8306, 0.0149], ["C", 0.5042, 0.3332, 0.0141], ["C", 0.6681, 0.6659, 0.0149], ["C", 0.8341, 0.9988, 0.0144], ["C", 0.6697, 0.1652, 0.0135], ["C", 0.8346, 0.4974, 0.0145], ["C", 0.0021, 0.831, 0.0136], ["C", 0.0019, 0.3327, 0.0136], ["Si", 0.167, 0.6666, 0.0572], ["Si", 0.3338, 0.9998, 0.0574], ["Si", 0.1671, 0.167, 0.0575], ["Si", 0.3334, 0.4999, 0.0571], ["Si", 0.4994, 0.8326, 0.0576], ["Si", 0.5012, 0.3335, 0.0571], ["Si", 0.6668, 0.6664, 0.0574], ["Si", 0.8333, 1.0, 0.0574], ["Si", 0.6673, 0.1667, 0.0571], ["Si", 0.8333, 0.4994, 0.0572], ["Si", 0.0004, 0.8327, 0.057], ["Si", 0.0003, 0.3333, 0.057], ["C", 0.1667, 0.5, 0.0716], ["C", 0.3333, 0.8333, 0.0716], ["C", 0.1667, 1.0, 0.0716], ["C", 0.3333, 0.3333, 0.0716], ["C", 0.5, 0.6667, 0.0716], ["C", 0.5, 0.1667, 0.0716], ["C", 0.6667, 0.5, 0.0716], ["C", 0.8333, 0.8333, 0.0716], ["C", 0.6667, 1.0, 0.0716], ["C", 0.8333, 0.3333, 0.0716], ["C", 0.0, 0.6667, 0.0716], ["C", 0.0, 0.1667, 0.0716], ["Si", 0.1667, 0.5, 0.1147], ["Si", 0.3333, 0.8333, 0.1147], ["Si", 0.1667, 1.0, 0.1147], ["Si", 0.3333, 0.3333, 0.1147], ["Si", 0.5, 0.6667, 0.1147], ["Si", 0.5, 0.1667, 0.1147], ["Si", 0.6667, 0.5, 0.1147], ["Si", 0.8333, 0.8333, 0.1147], ["Si", 0.6667, 1.0, 0.1147], ["Si", 0.8333, 0.3333, 0.1147], ["Si", 0.0, 0.6667, 0.1147], ["Si", 0.0, 0.1667, 0.1147], ["C", 0.1667, 0.6667, 0.1291], ["C", 0.3333, 0.0, 0.1291], ["C", 0.1667, 0.1667, 0.1291], ["C", 0.3333, 0.5, 0.1291], ["C", 0.5, 0.8333, 0.1291], ["C", 0.5, 0.3333, 0.1291], ["C", 0.6667, 0.6667, 0.1291], ["C", 0.8333, 0.0, 0.1291], ["C", 0.6667, 0.1667, 0.1291], ["C", 0.8333, 0.5, 0.1291], ["C", 0.0, 0.8333, 0.1291], ["C", 0.0, 0.3333, 0.1291], ["Si", 0.1667, 0.6667, 0.1721], ["Si", 0.3333, 0.0, 0.1721], ["Si", 0.1667, 0.1667, 0.1721], ["Si", 0.3333, 0.5, 0.1721], ["Si", 0.5, 0.8333, 0.1721], ["Si", 0.5, 0.3333, 0.1721], ["Si", 0.6667, 0.6667, 0.1721], ["Si", 0.8333, 0.0, 0.1721], ["Si", 0.6667, 0.1667, 0.1721], ["Si", 0.8333, 0.5, 0.1721], ["Si", 0.0, 0.8333, 0.1721], ["Si", 0.0, 0.3333, 0.1721], ["C", 1.0, 0.5, 0.1863], ["C", 0.1667, 0.8333, 0.1863], ["C", 0.0, 0.0, 0.1863], ["C", 0.1667, 0.3333, 0.1863], ["C", 0.3333, 0.6667, 0.1863], ["C", 0.3333, 0.1667, 0.1863], ["C", 0.5, 0.5, 0.1863], ["C", 0.6667, 0.8333, 0.1863], ["C", 0.5, 1.0, 0.1863], ["C", 0.6667, 0.3333, 0.1863], ["C", 0.8333, 0.6667, 0.1863], ["C", 0.8333, 0.1667, 0.1863], ["Si", 1.0, 0.5, 0.2295], ["Si", 0.1667, 0.8333, 0.2295], ["Si", 0.0, 0.0, 0.2295], ["Si", 0.1667, 0.3333, 0.2295], ["Si", 0.3333, 0.6667, 0.2295], ["Si", 0.3333, 0.1667, 0.2295], ["Si", 0.5, 0.5, 0.2295], ["Si", 0.6667, 0.8333, 0.2295], ["Si", 0.5, 1.0, 0.2295], ["Si", 0.6667, 0.3333, 0.2295], ["Si", 0.8333, 0.6667, 0.2295], ["Si", 0.8333, 0.1667, 0.2295], ["C", 0.1667, 0.6667, 0.2439], ["C", 0.3333, 0.0, 0.2439], ["C", 0.1667, 0.1667, 0.2439], ["C", 0.3333, 0.5, 0.2439], ["C", 0.5, 0.8333, 0.2439], ["C", 0.5, 0.3333, 0.2439], ["C", 0.6667, 0.6667, 0.2439], ["C", 0.8333, 0.0, 0.2439], ["C", 0.6667, 0.1667, 0.2439], ["C", 0.8333, 0.5, 0.2439], ["C", 0.0, 0.8333, 0.2439], ["C", 0.0, 0.3333, 0.2439], ["H", 0.1667, 0.6667, 0.2682], ["H", 0.3333, 0.0, 0.2682], ["H", 0.1667, 0.1667, 0.2682], ["H", 0.3333, 0.5, 0.2682], ["H", 0.5, 0.8333, 0.2682], ["H", 0.5, 0.3333, 0.2682], ["H", 0.6667, 0.6667, 0.2682], ["H", 0.8333, 0.0, 0.2682], ["H", 0.6667, 0.1667, 0.2682], ["H", 0.8333, 0.5, 0.2682], ["H", 0.0, 0.8333, 0.2682], ["H", 0.0, 0.3333, 0.2682], ["O", 0.9267, 0.4564, 0.7839], ["Zr", 0.0071, 0.3673, 0.6933], ["Zr", 0.0174, 0.1477, 0.9331], ["Zr", 0.147, 0.6536, 0.9317], ["Nb", 0.3803, 0.2173, 0.7522], ["Nb", 0.1843, 0.0181, 0.8167], ["O", 0.0008, 0.0062, 0.9641], ["Nb", 0.5405, 0.1106, 0.8206], ["O", 0.1878, 0.8343, 0.9621], ["O", 0.3487, 0.8336, 0.9124], ["O", 0.3501, 0.368, 0.7309], ["Zr", 0.9765, 0.6636, 0.6878], ["O", 0.4856, 0.6623, 0.9111], ["O", 0.4733, 0.3881, 0.9069], ["N", 0.0636, 0.7304, 0.8986], ["N", 0.8311, 0.1913, 0.6654], ["O", 0.9579, 0.4883, 0.8422], ["N", 0.5532, 0.6641, 0.8148], ["N", 0.4878, 0.9229, 0.835], ["O", 0.1685, 0.3266, 0.9618], ["Zr", 0.2194, 0.6877, 0.7479], ["N", 0.5018, 0.4951, 0.9613], ["N", 0.0929, 0.832, 0.8412], ["O", 0.9863, 0.17, 0.719], ["O", 0.7503, 0.5885, 0.7195], ["N", 0.1975, 0.0677, 0.7361], ["O", 0.3422, 0.6632, 0.6629], ["O", 0.5324, 0.1475, 0.9113], ["O", 0.2516, 0.0308, 0.898], ["O", 0.4964, 0.0111, 0.6636], ["Nb", 0.5358, 0.0102, 0.7476], ["N", 0.8196, 0.683, 0.6616], ["O", 0.0281, 0.6585, 0.7325], ["Nb", 0.9365, 0.7846, 0.8823], ["O", 0.8161, 0.6423, 0.9636], ["N", 0.0004, 0.5154, 0.6648], ["Nb", 0.7494, 0.4201, 0.8587], ["O", 0.162, 0.7466, 0.789], ["N", 0.1512, 0.123, 0.8456], ["O", 0.6494, 0.8285, 0.9641], ["O", 0.1907, 0.2587, 0.9041], ["O", 0.1857, 0.5131, 0.9062], ["O", 0.0249, 0.9533, 0.7904], ["Zr", 0.6627, 0.2171, 0.69], ["Zr", 0.9587, 0.094, 0.8639], ["Zr", 0.1924, 0.3746, 0.76], ["O", 0.3336, 0.6661, 0.9615], ["N", 0.1867, 0.4985, 0.7237], ["Zr", 0.3376, 0.4775, 0.6925], ["O", 0.6563, 0.9828, 0.9114], ["O", 0.0047, 0.2742, 0.8392], ["N", 0.5532, 0.3439, 0.8455], ["O", 0.3269, 0.4157, 0.8524], ["O", 0.8397, 0.8998, 0.8458], ["N", 0.3503, 0.8652, 0.7212], ["Zr", 0.2818, 0.8582, 0.8669], ["O", 0.3602, 0.0653, 0.8478], ["O", 0.5108, 0.6744, 0.7114], ["Zr", 0.4845, 0.4377, 0.8108], ["O", 0.8467, 0.1691, 0.9614], ["O", 0.906, 0.2, 0.9011], ["Zr", 0.6657, 0.4972, 0.9347], ["N", 0.6718, 0.844, 0.6646], ["Zr", 0.3462, 0.4553, 0.9283], ["Zr", 0.1712, 0.4618, 0.8607], ["Zr", 0.7798, 0.7902, 0.8061], ["Nb", 0.0059, 0.6526, 0.8148], ["Zr", 0.7832, 0.4802, 0.7532], ["O", 0.8442, 0.8678, 0.7157], ["O", 0.3335, 0.1598, 0.9639], ["Zr", 0.8737, 0.2685, 0.8023], ["O", 0.4394, 0.8271, 0.7738], ["N", 0.6584, 0.3521, 0.6633], ["Nb", 0.5247, 0.824, 0.9322], ["O", 0.3746, 0.0921, 0.7909], ["O", 0.7708, 0.6652, 0.9036], ["O", 0.3301, 0.1612, 0.6643], ["O", 0.7767, 0.9129, 0.775], ["O", 0.8604, 0.6587, 0.7889], ["N", 0.5881, 0.3999, 0.7758], ["N", 0.6597, 0.1327, 0.7852], ["Zr", 0.4885, 0.8356, 0.6894], ["O", 0.7671, 0.3967, 0.9007], ["Zr", 0.3506, 0.0257, 0.9348], ["Zr", 0.2826, 0.0094, 0.6965], ["O", 0.6818, 0.3307, 0.961], ["Zr", 0.8571, 0.0264, 0.6842], ["Zr", 0.7271, 0.197, 0.9245], ["O", 0.8241, 0.3565, 0.7212], ["Zr", 0.3445, 0.233, 0.8744], ["O", 0.0068, 0.0123, 0.661], ["O", 0.5155, 0.5254, 0.6635], ["O", 0.7306, 0.2338, 0.8418], ["O", 0.8213, 0.6228, 0.8474], ["O", 0.2605, 0.5508, 0.7852], ["O", 0.011, 0.513, 0.9626], ["Nb", 0.6917, 0.6855, 0.6909], ["O", 0.9984, 0.2137, 0.7769], ["N", 0.1642, 0.3508, 0.666], ["N", 0.6538, 0.0057, 0.7182], ["N", 0.2591, 0.6675, 0.8447], ["Nb", 0.4157, 0.7326, 0.8127], ["N", 0.4937, 0.1602, 0.7271], ["O", 0.5072, 0.9914, 0.9628], ["Zr", 0.9625, 0.0137, 0.7496], ["N", 0.1521, 0.8392, 0.6676], ["O", 0.2972, 0.2947, 0.7889], ["O", 0.9685, 0.9729, 0.9005]]}, "structure_after_r2scan": {"lattice_angstrom": [[9.228, 5.328, 0.0], [-9.228, 5.328, 0.0], [0.0, 0.0, 43.888]], "sites_fractional": [["Si", 0.9983, 0.5046, 0.6245], ["Si", 0.1629, 0.8355, 0.6266], ["Si", 0.0014, 0.0045, 0.6236], ["Si", 0.164, 0.3365, 0.626], ["Si", 0.331, 0.6658, 0.6243], ["Si", 0.332, 0.1684, 0.6262], ["Si", 0.5013, 0.5037, 0.6242], ["Si", 0.668, 0.8376, 0.6246], ["Si", 0.4976, 0.0046, 0.6243], ["Si", 0.6643, 0.3402, 0.6249], ["Si", 0.8306, 0.6707, 0.6221], ["Si", 0.8318, 0.1753, 0.6251], ["C", 0.1668, 0.6707, 0.611], ["C", 0.3305, 0.0016, 0.6111], ["C", 0.1678, 0.1712, 0.6109], ["C", 0.3327, 0.5012, 0.6105], ["C", 0.4988, 0.8364, 0.6112], ["C", 0.4961, 0.3355, 0.6105], ["C", 0.6639, 0.6702, 0.6093], ["C", 0.8332, 0.0057, 0.6106], ["C", 0.6642, 0.1701, 0.6104], ["C", 0.8326, 0.504, 0.6095], ["C", 0.0, 0.8371, 0.6098], ["C", 0.9992, 0.3376, 0.6104], ["Si", 0.1666, 0.6676, 0.5676], ["Si", 0.3324, 1.0, 0.5676], ["Si", 0.1674, 0.168, 0.5676], ["Si", 0.3329, 0.4995, 0.5673], ["Si", 0.4999, 0.8339, 0.5674], ["Si", 0.4987, 0.3333, 0.5674], ["Si", 0.6658, 0.6671, 0.5666], ["Si", 0.8331, 0.0012, 0.5673], ["Si", 0.6663, 0.1671, 0.5673], ["Si", 0.8332, 0.5003, 0.5669], ["Si", 0.0006, 0.8339, 0.567], ["Si", 0.9998, 0.3338, 0.5674], ["C", 0.1667, 0.5, 0.5528], ["C", 0.3333, 0.8333, 0.5528], ["C", 0.1667, 1.0, 0.5528], ["C", 0.3333, 0.3333, 0.5528], ["C", 0.5, 0.6667, 0.5528], ["C", 0.5, 0.1667, 0.5528], ["C", 0.6667, 0.5, 0.5528], ["C", 0.8333, 0.8333, 0.5528], ["C", 0.6667, 1.0, 0.5528], ["C", 0.8333, 0.3333, 0.5528], ["C", 0.0, 0.6667, 0.5528], ["C", 0.0, 0.1667, 0.5528], ["Si", 0.1667, 0.5, 0.5097], ["Si", 0.3333, 0.8333, 0.5097], ["Si", 0.1667, 1.0, 0.5097], ["Si", 0.3333, 0.3333, 0.5097], ["Si", 0.5, 0.6667, 0.5097], ["Si", 0.5, 0.1667, 0.5097], ["Si", 0.6667, 0.5, 0.5097], ["Si", 0.8333, 0.8333, 0.5097], ["Si", 0.6667, 1.0, 0.5097], ["Si", 0.8333, 0.3333, 0.5097], ["Si", 0.0, 0.6667, 0.5097], ["Si", 0.0, 0.1667, 0.5097], ["C", 0.1667, 0.6667, 0.4953], ["C", 0.3333, 0.0, 0.4953], ["C", 0.1667, 0.1667, 0.4953], ["C", 0.3333, 0.5, 0.4953], ["C", 0.5, 0.8333, 0.4953], ["C", 0.5, 0.3333, 0.4953], ["C", 0.6667, 0.6667, 0.4953], ["C", 0.8333, 0.0, 0.4953], ["C", 0.6667, 0.1667, 0.4953], ["C", 0.8333, 0.5, 0.4953], ["C", 0.0, 0.8333, 0.4953], ["C", 0.0, 0.3333, 0.4953], ["Si", 0.1667, 0.6667, 0.4523], ["Si", 0.3333, 0.0, 0.4523], ["Si", 0.1667, 0.1667, 0.4523], ["Si", 0.3333, 0.5, 0.4523], ["Si", 0.5, 0.8333, 0.4523], ["Si", 0.5, 0.3333, 0.4523], ["Si", 0.6667, 0.6667, 0.4523], ["Si", 0.8333, 0.0, 0.4523], ["Si", 0.6667, 0.1667, 0.4523], ["Si", 0.8333, 0.5, 0.4523], ["Si", 0.0, 0.8333, 0.4523], ["Si", 0.0, 0.3333, 0.4523], ["C", 1.0, 0.5, 0.4381], ["C", 0.1667, 0.8333, 0.4381], ["C", 0.0, 0.0, 0.4381], ["C", 0.1667, 0.3333, 0.4381], ["C", 0.3333, 0.6667, 0.4381], ["C", 0.3333, 0.1667, 0.4381], ["C", 0.5, 0.5, 0.4381], ["C", 0.6667, 0.8333, 0.4381], ["C", 0.5, 1.0, 0.4381], ["C", 0.6667, 0.3333, 0.4381], ["C", 0.8333, 0.6667, 0.4381], ["C", 0.8333, 0.1667, 0.4381], ["Si", 1.0, 0.5, 0.3949], ["Si", 0.1667, 0.8333, 0.3949], ["Si", 0.0, 0.0, 0.3949], ["Si", 0.1667, 0.3333, 0.3949], ["Si", 0.3333, 0.6667, 0.3949], ["Si", 0.3333, 0.1667, 0.3949], ["Si", 0.5, 0.5, 0.3949], ["Si", 0.6667, 0.8333, 0.3949], ["Si", 0.5, 1.0, 0.3949], ["Si", 0.6667, 0.3333, 0.3949], ["Si", 0.8333, 0.6667, 0.3949], ["Si", 0.8333, 0.1667, 0.3949], ["C", 0.1667, 0.6667, 0.3806], ["C", 0.3333, 0.0, 0.3806], ["C", 0.1667, 0.1667, 0.3806], ["C", 0.3333, 0.5, 0.3806], ["C", 0.5, 0.8333, 0.3806], ["C", 0.5, 0.3333, 0.3806], ["C", 0.6667, 0.6667, 0.3806], ["C", 0.8333, 0.0, 0.3806], ["C", 0.6667, 0.1667, 0.3806], ["C", 0.8333, 0.5, 0.3806], ["C", 0.0, 0.8333, 0.3806], ["C", 0.0, 0.3333, 0.3806], ["H", 0.1667, 0.6667, 0.3562], ["H", 0.3333, 0.0, 0.3562], ["H", 0.1667, 0.1667, 0.3562], ["H", 0.3333, 0.5, 0.3562], ["H", 0.5, 0.8333, 0.3562], ["H", 0.5, 0.3333, 0.3562], ["H", 0.6667, 0.6667, 0.3562], ["H", 0.8333, 0.0, 0.3562], ["H", 0.6667, 0.1667, 0.3562], ["H", 0.8333, 0.5, 0.3562], ["H", 0.0, 0.8333, 0.3562], ["H", 0.0, 0.3333, 0.3562], ["Si", 0.9996, 0.4966, 0.0003], ["Si", 0.1688, 0.8291, 0.9999], ["Si", 0.0, 0.9957, 0.0002], ["Si", 0.1675, 0.3291, 0.0002], ["Si", 0.3338, 0.6626, 0.0001], ["Si", 0.3339, 0.1641, 0.0003], ["Si", 0.5028, 0.4973, 0.9997], ["Si", 0.6657, 0.8289, 0.0007], ["Si", 0.5025, 0.9959, 0.9998], ["Si", 0.6681, 0.3283, 0.9995], ["Si", 0.8316, 0.6609, 0.9991], ["Si", 0.8356, 0.1633, 0.9993], ["C", 0.1675, 0.6631, 0.0143], ["C", 0.3352, 0.997, 0.0139], ["C", 0.1669, 0.1634, 0.0145], ["C", 0.3338, 0.4965, 0.0138], ["C", 0.4992, 0.8295, 0.0145], ["C", 0.502, 0.3298, 0.0141], ["C", 0.6682, 0.6647, 0.0145], ["C", 0.8334, 0.9968, 0.014], ["C", 0.6686, 0.1629, 0.0135], ["C", 0.833, 0.4957, 0.0141], ["C", 0.0007, 0.8287, 0.0131], ["C", 0.0008, 0.3301, 0.0138], ["Si", 0.1668, 0.6661, 0.0573], ["Si", 0.3338, 0.9994, 0.0572], ["Si", 0.1667, 0.1663, 0.0574], ["Si", 0.3333, 0.4994, 0.0572], ["Si", 0.4994, 0.8326, 0.0574], ["Si", 0.5006, 0.3328, 0.0571], ["Si", 0.667, 0.6663, 0.0573], ["Si", 0.8332, 0.9995, 0.0572], ["Si", 0.667, 0.1661, 0.0571], ["Si", 0.8329, 0.4992, 0.0571], ["Si", 0.9999, 0.8322, 0.0569], ["Si", 1.0, 0.3326, 0.0572], ["C", 0.1667, 0.5, 0.0716], ["C", 0.3333, 0.8333, 0.0716], ["C", 0.1667, 1.0, 0.0716], ["C", 0.3333, 0.3333, 0.0716], ["C", 0.5, 0.6667, 0.0716], ["C", 0.5, 0.1667, 0.0716], ["C", 0.6667, 0.5, 0.0716], ["C", 0.8333, 0.8333, 0.0716], ["C", 0.6667, 1.0, 0.0716], ["C", 0.8333, 0.3333, 0.0716], ["C", 0.0, 0.6667, 0.0716], ["C", 0.0, 0.1667, 0.0716], ["Si", 0.1667, 0.5, 0.1147], ["Si", 0.3333, 0.8333, 0.1147], ["Si", 0.1667, 1.0, 0.1147], ["Si", 0.3333, 0.3333, 0.1147], ["Si", 0.5, 0.6667, 0.1147], ["Si", 0.5, 0.1667, 0.1147], ["Si", 0.6667, 0.5, 0.1147], ["Si", 0.8333, 0.8333, 0.1147], ["Si", 0.6667, 1.0, 0.1147], ["Si", 0.8333, 0.3333, 0.1147], ["Si", 0.0, 0.6667, 0.1147], ["Si", 0.0, 0.1667, 0.1147], ["C", 0.1667, 0.6667, 0.1291], ["C", 0.3333, 0.0, 0.1291], ["C", 0.1667, 0.1667, 0.1291], ["C", 0.3333, 0.5, 0.1291], ["C", 0.5, 0.8333, 0.1291], ["C", 0.5, 0.3333, 0.1291], ["C", 0.6667, 0.6667, 0.1291], ["C", 0.8333, 0.0, 0.1291], ["C", 0.6667, 0.1667, 0.1291], ["C", 0.8333, 0.5, 0.1291], ["C", 0.0, 0.8333, 0.1291], ["C", 0.0, 0.3333, 0.1291], ["Si", 0.1667, 0.6667, 0.1721], ["Si", 0.3333, 0.0, 0.1721], ["Si", 0.1667, 0.1667, 0.1721], ["Si", 0.3333, 0.5, 0.1721], ["Si", 0.5, 0.8333, 0.1721], ["Si", 0.5, 0.3333, 0.1721], ["Si", 0.6667, 0.6667, 0.1721], ["Si", 0.8333, 0.0, 0.1721], ["Si", 0.6667, 0.1667, 0.1721], ["Si", 0.8333, 0.5, 0.1721], ["Si", 0.0, 0.8333, 0.1721], ["Si", 0.0, 0.3333, 0.1721], ["C", 1.0, 0.5, 0.1863], ["C", 0.1667, 0.8333, 0.1863], ["C", 0.0, 0.0, 0.1863], ["C", 0.1667, 0.3333, 0.1863], ["C", 0.3333, 0.6667, 0.1863], ["C", 0.3333, 0.1667, 0.1863], ["C", 0.5, 0.5, 0.1863], ["C", 0.6667, 0.8333, 0.1863], ["C", 0.5, 1.0, 0.1863], ["C", 0.6667, 0.3333, 0.1863], ["C", 0.8333, 0.6667, 0.1863], ["C", 0.8333, 0.1667, 0.1863], ["Si", 1.0, 0.5, 0.2295], ["Si", 0.1667, 0.8333, 0.2295], ["Si", 0.0, 0.0, 0.2295], ["Si", 0.1667, 0.3333, 0.2295], ["Si", 0.3333, 0.6667, 0.2295], ["Si", 0.3333, 0.1667, 0.2295], ["Si", 0.5, 0.5, 0.2295], ["Si", 0.6667, 0.8333, 0.2295], ["Si", 0.5, 1.0, 0.2295], ["Si", 0.6667, 0.3333, 0.2295], ["Si", 0.8333, 0.6667, 0.2295], ["Si", 0.8333, 0.1667, 0.2295], ["C", 0.1667, 0.6667, 0.2439], ["C", 0.3333, 0.0, 0.2439], ["C", 0.1667, 0.1667, 0.2439], ["C", 0.3333, 0.5, 0.2439], ["C", 0.5, 0.8333, 0.2439], ["C", 0.5, 0.3333, 0.2439], ["C", 0.6667, 0.6667, 0.2439], ["C", 0.8333, 0.0, 0.2439], ["C", 0.6667, 0.1667, 0.2439], ["C", 0.8333, 0.5, 0.2439], ["C", 0.0, 0.8333, 0.2439], ["C", 0.0, 0.3333, 0.2439], ["H", 0.1667, 0.6667, 0.2682], ["H", 0.3333, 0.0, 0.2682], ["H", 0.1667, 0.1667, 0.2682], ["H", 0.3333, 0.5, 0.2682], ["H", 0.5, 0.8333, 0.2682], ["H", 0.5, 0.3333, 0.2682], ["H", 0.6667, 0.6667, 0.2682], ["H", 0.8333, 0.0, 0.2682], ["H", 0.6667, 0.1667, 0.2682], ["H", 0.8333, 0.5, 0.2682], ["H", 0.0, 0.8333, 0.2682], ["H", 0.0, 0.3333, 0.2682], ["O", 0.919, 0.4551, 0.7828], ["Zr", 0.0054, 0.3665, 0.6922], ["Zr", 0.0124, 0.1467, 0.934], ["Zr", 0.1452, 0.64, 0.9332], ["Nb", 0.375, 0.2067, 0.7529], ["Nb", 0.1783, 0.0064, 0.8181], ["O", 0.9981, 0.0009, 0.9631], ["Nb", 0.5406, 0.0983, 0.8222], ["O", 0.1837, 0.8251, 0.9622], ["O", 0.3434, 0.8225, 0.9126], ["O", 0.3355, 0.3505, 0.7304], ["Zr", 0.9731, 0.6586, 0.6874], ["O", 0.4855, 0.6537, 0.9107], ["O", 0.4717, 0.3795, 0.9074], ["N", 0.0574, 0.7055, 0.8991], ["N", 0.8301, 0.1854, 0.6652], ["O", 0.9078, 0.4766, 0.8391], ["N", 0.5375, 0.6479, 0.8124], ["N", 0.4682, 0.8988, 0.8329], ["O", 0.1663, 0.3219, 0.9619], ["Zr", 0.2129, 0.6796, 0.7481], ["N", 0.5059, 0.4913, 0.9613], ["N", 0.0964, 0.8193, 0.8429], ["O", 0.9875, 0.1637, 0.7209], ["O", 0.7461, 0.578, 0.7181], ["N", 0.1911, 0.0532, 0.7361], ["O", 0.3396, 0.6599, 0.6621], ["O", 0.5128, 0.1371, 0.9098], ["O", 0.2284, 0.0115, 0.8991], ["O", 0.4942, 0.0041, 0.6631], ["Nb", 0.531, 0.0009, 0.7475], ["N", 0.8163, 0.6772, 0.6611], ["O", 0.0268, 0.6552, 0.7314], ["Nb", 0.9621, 0.7867, 0.881], ["O", 0.817, 0.6415, 0.9621], ["N", 0.9972, 0.5123, 0.6638], ["Nb", 0.7453, 0.4574, 0.8639], ["O", 0.1502, 0.7382, 0.7895], ["N", 0.1418, 0.1095, 0.8466], ["O", 0.6502, 0.8259, 0.9634], ["O", 0.1852, 0.2529, 0.9035], ["O", 0.19, 0.5035, 0.9089], ["O", 0.0154, 0.9367, 0.7923], ["Zr", 0.6577, 0.2094, 0.6896], ["Zr", 0.9444, 0.0901, 0.864], ["Zr", 0.1748, 0.3573, 0.7592], ["O", 0.3348, 0.6622, 0.9617], ["N", 0.1826, 0.491, 0.7227], ["Zr", 0.3346, 0.4658, 0.6928], ["O", 0.6415, 0.9717, 0.9096], ["O", 0.0096, 0.2875, 0.8423], ["N", 0.5628, 0.3529, 0.8462], ["O", 0.3342, 0.3949, 0.8519], ["O", 0.8067, 0.9433, 0.8375], ["N", 0.3484, 0.857, 0.7203], ["Zr", 0.2872, 0.8381, 0.8656], ["O", 0.3617, 0.0587, 0.8489], ["O", 0.5079, 0.6653, 0.7103], ["Zr", 0.475, 0.4251, 0.8102], ["O", 0.8438, 0.1653, 0.9612], ["O", 0.8958, 0.1872, 0.9022], ["Zr", 0.6689, 0.4878, 0.9349], ["N", 0.6719, 0.8407, 0.6646], ["Zr", 0.348, 0.4463, 0.9301], ["Zr", 0.1866, 0.4439, 0.8642], ["Zr", 0.763, 0.789, 0.8065], ["Nb", 0.9771, 0.6428, 0.8108], ["Zr", 0.7681, 0.4646, 0.7521], ["O", 0.8474, 0.861, 0.715], ["O", 0.329, 0.1552, 0.9631], ["Zr", 0.866, 0.2697, 0.8056], ["O", 0.4291, 0.815, 0.7728], ["N", 0.6579, 0.3453, 0.6628], ["Nb", 0.5207, 0.8143, 0.9321], ["O", 0.3644, 0.0892, 0.7923], ["O", 0.7653, 0.615, 0.8943], ["O", 0.3276, 0.1544, 0.6638], ["O", 0.7665, 0.893, 0.7712], ["O", 0.8405, 0.6493, 0.7843], ["N", 0.5713, 0.3845, 0.7737], ["N", 0.6527, 0.1319, 0.785], ["Zr", 0.483, 0.8255, 0.689], ["O", 0.7606, 0.3772, 0.9026], ["Zr", 0.3374, 0.0121, 0.9351], ["Zr", 0.2777, 0.0019, 0.6961], ["O", 0.6743, 0.3235, 0.9613], ["Zr", 0.855, 0.023, 0.6854], ["Zr", 0.7094, 0.1829, 0.9245], ["O", 0.8215, 0.3507, 0.7198], ["Zr", 0.3432, 0.2165, 0.8763], ["O", 0.0004, 0.0102, 0.6607], ["O", 0.5115, 0.5194, 0.6627], ["O", 0.7149, 0.2021, 0.8435], ["O", 0.8319, 0.6652, 0.842], ["O", 0.2433, 0.5404, 0.7833], ["O", 0.0055, 0.5027, 0.963], ["Nb", 0.6902, 0.6805, 0.6905], ["O", 0.9838, 0.2071, 0.7794], ["N", 0.1626, 0.3479, 0.6653], ["N", 0.6507, 0.9996, 0.7182], ["N", 0.2514, 0.6414, 0.8456], ["Nb", 0.3961, 0.71, 0.8112], ["N", 0.4885, 0.1521, 0.7265], ["O", 0.5085, 0.9925, 0.9617], ["Zr", 0.9606, 0.0008, 0.75], ["N", 0.1479, 0.8335, 0.6665], ["O", 0.2863, 0.2889, 0.7882], ["O", 0.947, 0.9525, 0.898]]}, "definitions": "The barrier for holes is the channel's valence edge less the insulator's, and that for electrons is the insulator's conduction edge less the channel's. By our own rule, the glass's valence edge passes over one filled level for every 20 anions, which in oxides usually puts it 0.2 to 0.7 eV under the highest, and with nitrogen can put it further. Its conduction edge passes over up to as many empty levels that are spread over fewer than ten atoms.", "run_times": ["r²SCAN and HSE06 on the channel's crystal (8 atoms): 8 s on 16 vCPUs (Intel Xeon).", "melt, quench and vibrations of the glass with PET-MAD, 6 runs (106 atoms): 2,060 to 2,138 s each on 4 vCPUs (AMD EPYC).", "r²SCAN relaxation of the glass in the DFT code, 6 runs (106 atoms): 208 to 1,317 s each on 16 vCPUs (AMD EPYC, Intel Xeon).", "levels of the glass in the DFT code, once with HSE06 and twice with dielectric-dependent PBE0, 6 runs (106 atoms): 224 to 548 s each on 16 vCPUs (AMD EPYC, Intel Xeon).", "melt and quench of the insulator on the channel with PET-MAD, 10 runs (276 atoms): 1,220 to 1,739 s each on 16 vCPUs (AMD EPYC).", "r²SCAN relaxation of the stack in the DFT code, 10 runs (372 atoms): 211 to 527 s each on 16 vCPUs (AMD EPYC, Intel Xeon)."]}